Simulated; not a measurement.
{"formula": "RbCoZrS3", "space_group": "P2_1/m", "property": "Bader charges", "method": {"name": "r²SCAN, with Bader's analysis of the density", "program": "our DFT code", "known_error": "In our tests on over 100 crystals, our DFT code's and VASP's mean charges of an element differed by 0.01 e in the median, and by about 0.3 e at most, in perchlorates, where our DFT code's match a calculation with all the electrons."}, "notes": ["Sites are numbered by element in the order of the structure's list, and are given only where an element's atoms differ by 0.05 e or more.", "A Bader charge is not an oxidation state: in a salt it's usually smaller, and in an alloy it also counts how the atoms share the space.", "Our own script averages the atoms' charges, and gives any maximum of the density on a bond between two like atoms of a non-metal or metalloid to those atoms.", "The remaining notes are on the crystal's structure and ground state.", "r²SCAN's large moments can open a gap in a chalcogenide or pnictide of Fe, Co or Ni that is really a metal, as FeSe is, though a real gap may also be over twice as wide.", "r²SCAN can choose the wrong magnetic order, or give one to a crystal that really has none."], "structure": {"cell": {"a": 8.825, "b": 3.722, "c": 9.377, "beta": 113.52}, "sites": [["Rb", "2e", 0.2262, 0.25, 0.2491], ["Co", "2e", 0.0806, 0.25, 0.6063], ["Zr", "2e", 0.6871, 0.25, 0.1627], ["S", "2e", 0.1231, 0.25, 0.8623], ["S", "2e", 0.5268, 0.25, 0.8542], ["S", "2e", 0.7954, 0.25, 0.4562]], "relaxed_in": "r²SCAN", "starting_structure": "a calculated one from the Alexandria database"}, "values": {"mean_charges_e": {"Rb": 0.83, "Co": 0.57, "Zr": 2.11, "S": -1.17}, "charges_of_unlike_sites_e": {"S1": -1.18, "S2": -1.25, "S3": -1.09}, "mean_basin_volumes_Å3": {"Rb": 26.9, "Co": 12.5, "Zr": 12.6, "S": 28.5}}, "ground_state": {"method": "r²SCAN", "program": "our DFT code", "energy_above_hull_meV_per_atom": 0, "magnetic_order": "antiferromagnetic"}, "notes_on_the_results": {"notes": ["The basins leave out 3% of the cell, where the density is under 0.001 electrons per bohr³.", "The remaining notes are on the crystal's structure and ground state.", "Against the structure on which the magnetic orders were first compared, the lowest one's relaxation shifts atoms by up to 0.10 Å."]}, "run_times": {"this_property": ["Our DFT code, r²SCAN single point with Bader charges (12 atoms, 144 k-points, spin-polarised): 38 s on 16 vCPUs (Intel Xeon)."]}}